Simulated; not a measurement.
{"formula": "Ba2PdP3", "space_group": "P2_1/c", "property": "surface energy and work function", "of": {"face": "(1 0 0)", "termination": "Ba, with 2 P at 0.41 Å beneath it as cut"}, "method": {"name": "r²SCAN+rVV10 on a slab", "program": "dft", "known_error": "In our r²SCAN tests, work functions were 0.2 eV too low on average and up to 0.7 (37 faces of 16 crystals), and five elements' mean surface energies within 21% of measurement; compounds' are untested."}, "notes": ["The surface stress is rough: in our test on one face of a metal, it went from 0.8 to 1.9 N/m with the mesh and the thickness.", "The cut breaks 21.7 Ba–P (3.29 to 3.66 Å) bonds per nm², for the two new faces together.", "The slab is bare and stoichiometric. A learned potential (PET-OMat) chose its cut and starting positions, from which r²SCAN+rVV10 relaxed it. A reconstruction may have been missed, and no other thickness was tried."], "structure": {"cell": {"a": 6.451, "b": 7.202, "c": 12.823, "beta": 91.89}, "sites": [["Ba", "4e", 0.1215, 0.2447, 0.1629], ["Ba", "4e", 0.3321, 0.749, 0.5609], ["Pd", "4e", 0.3843, 0.6002, 0.3065], ["P", "4e", 0.1847, 0.108, 0.9046], ["P", "4e", 0.1851, 0.0918, 0.4046], ["P", "4e", 0.403, 0.5731, 0.808]], "relaxed_in": "r²SCAN+rVV10", "starting_structure": "a calculated one from the Materials Project", "slab": {"atoms": 48, "thickness_A": 12.9, "surface_cell": {"a": 7.2, "b": 12.82, "gamma": 90.0}}}, "values": {"surface_energy_J_per_m2": 0.62, "work_function_eV": 2.56, "tensile_surface_stress_averaged_over_directions_N_per_m": 0.8, "outer_atoms_move_out_from_slab_middle_A": {"Ba": -0.12}}, "ground_state": {"method": "r²SCAN+rVV10", "program": "dft", "energy_above_hull_meV_per_atom": 0, "magnetic_order": "none"}, "run_times": {"this_property": ["The learned potential PET-OMat, first guess at the structure, which DFT may not use (24 atoms): 10 s on 4 vCPUs (AMD EPYC).", "The learned potential PET-OMat, screening and relaxations of candidate slabs, 3 runs (at most 112 atoms): from 35 s (1 face) to 4.8 min (14 faces) on 16 vCPUs (AMD EPYC), summing to 6.7 min.", "r²SCAN+rVV10 relaxation in a fixed cell, 3 runs (cell with vacuum): from 62 s (48 atoms, 15 k-points, 5 steps) to 2.1 min (24 atoms, 30 k-points, 6 steps) on 16 vCPUs (Intel Xeon), summing to 4.3 min.", "r²SCAN+rVV10 single point, 6 runs: from 47 s (48 atoms, 40 k-points, cell with vacuum) to 2.0 min (48 atoms, 45 k-points, cell with vacuum) on 16 vCPUs, summing to 7.7 min.", "Together these used 5.0 vCPU-hours.", "These runs were for 3 cuts of its faces together."]}}